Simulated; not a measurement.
{"formula": "Ba2Zn2ClF7", "space_group": "P2_1/m", "property": "band gap", "method": {"name": "HSE06, without phonons or spin–orbit coupling, but for the values that name the coupling", "program": "dft"}, "notes": ["Coordinates of k are in the reciprocal axes of the conventional cell."], "values": {"band_gap_eV": 6.35, "gap_type": "indirect", "valence_top_at": "zone-boundary point k = (0.5, 0, −0.5)", "conduction_bottom_at": "Γ", "least_direct_gap_eV": 6.38, "least_direct_gap_at": "Γ", "band_gap_with_spin_orbit_eV": 6.35}, "structure": {"cell": {"a": 7.668, "b": 5.797, "c": 8.923, "beta": 106.9}, "sites": [["Ba", "2e", 0.1662, 0.25, 0.4107], ["Ba", "2e", 0.2017, 0.25, 0.9267], ["Zn", "2e", 0.6724, 0.25, 0.2662], ["Zn", "2e", 0.6851, 0.25, 0.8281], ["Cl", "2e", 0.62, 0.25, 0.5311], ["F", "2e", 0.7544, 0.25, 0.0678], ["F", "4f", 0.1271, 0.5075, 0.1587], ["F", "4f", 0.1396, 0.5014, 0.6549], ["F", "4f", 0.493, 0.0024, 0.1702]], "relaxed_in": "r²SCAN", "starting_structure": "a measured one from the Crystallography Open Database"}, "ground_state": {"method": "r²SCAN", "program": "dft", "energy_above_hull_meV_per_atom": 0, "band_gap_eV": 5.24, "magnetic_order": "none"}, "notes_on_the_results": {"notes": ["Spin–orbit coupling doesn't change the gap in r²SCAN on this structure, and so is taken not to change HSE06's."], "on_the_method": {"known_error": "In our tests on 19 halides to which it gave over 6 eV, HSE06 was 2 eV narrower than the measured gap on average."}}, "run_times": {"this_property": ["HSE06 single point with band energies (24 atoms, 18 k-points, bands at 8 k-points): 34 s on 16 vCPUs (AMD EPYC).", "r²SCAN+SOC single point with band energies (24 atoms, 24 k-points, with a search for the band edges over many further k-points): 27 s on 16 vCPUs (AMD EPYC).", "Together these used 16 vCPU-minutes.", "Of these, the runs added for a study of the band edges with spin–orbit coupling (methods run: r²SCAN+SOC) used 7.2 vCPU-minutes.", "A calculation may also rest on runs that weren't added for it."]}}